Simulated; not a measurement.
{"formula": "LaPdAl3", "space_group": "I4mm", "property": "electric field gradients and quadrupole couplings", "method": {"name": "r²SCAN", "program": "dft", "known_error": "In our tests on 74 crystals, 83 quadrupole couplings of various elements lay typically 10% from the measured ones, and within 25% four times in five, though small ones can be far off."}, "notes": ["The gradients are for atoms at rest. Vzz is the tensor's principal value of largest size. A coupling is the size of eQVzz/h, for the isotope's tabulated quadrupole moment Q (Stone, IAEA, INDC(NDS)-0833, 2021). A site's number counts its element's sites in the structure's order."], "caution": "Some of these results are doubtful; see the notes after them.", "values": {"sites": {"La": {"Vzz_1e21_V_per_m2": 7.21, "asymmetry": 0.0, "isotope": "139La", "quadrupole_coupling_size_MHz": 35.9, "highest_NQR_line_MHz": 7.69}, "Pd": {"Vzz_1e21_V_per_m2": null}, "Al1": {"Vzz_1e21_V_per_m2": -0.24, "asymmetry": 0.0, "Vzz_axis": "along c (towards a neighbouring Pd)", "isotope": "27Al", "quadrupole_coupling_size_MHz": 0.858, "highest_NQR_line_MHz": 0.257}, "Al2": {"Vzz_1e21_V_per_m2": 2.06, "asymmetry": 0.43, "Vzz_axis": "at right angles to c", "isotope": "27Al", "quadrupole_coupling_size_MHz": 7.3, "highest_NQR_line_MHz": 2.12}}}, "structure": {"cell": {"a": 4.352, "c": 10.799}, "sites": [["La", "2a", 0, 0, 0], ["Pd", "2a", 0, 0, 0.3594], ["Al", "2a", 0, 0, 0.5904], ["Al", "4b", 0, 0.5, 0.244]], "relaxed_in": "r²SCAN", "starting_structure": "a calculated one from the Alexandria database"}, "ground_state": {"method": "r²SCAN", "program": "dft", "energy_above_hull_meV_per_atom": 0, "magnetic_order": "none"}, "notes_on_the_results": {"notes": ["In 10²¹ V/m², Vzz comes out as +0.15 (asymmetry 0.00) at Pd. That isn't given as a value, since it changes much with the k-points.", "By Löwdin's projections, Al1's p orbital along the axis of Vzz holds 0.76 electrons, and the two across it 0.74 each on average; Al2's p orbital along the axis of Vzz holds 0.64 electrons, and the two across it 0.78 each on average. These counts move charge from anions to cations, so they compare only between sites with like neighbours, and to about 0.03 electron. In our tests an imbalance of under 0.2 electron followed the gradient poorly.", "At La, a coarser mesh of k-points may change the gradient by up to a quarter, or by 0.04 × 10²¹ V/m² where it is small."]}, "run_times": {"this_property": ["r²SCAN single point with electric field gradients, 2 runs (5 atoms): 22 s (1,944 k-points) and 29 s (4,000 k-points) on 4 vCPUs (AMD EPYC).", "r²SCAN single point (5 atoms, 864 k-points): 10 s on 4 vCPUs (AMD EPYC).", "Together these used 4.1 vCPU-minutes."]}}